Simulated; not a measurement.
{"formula": "CaAg2SnSe4", "space_group": "Imma", "property": "orbital make-up of the electronic states", "method": {"name": "r²SCAN, with Löwdin's projections of the states", "program": "our DFT code", "known_error": "In our tests on 61 crystals, our DFT code and VASP agreed within 0.05 eV on a centre and 1 point on a share nine times in ten, but another choice of orbitals often changes a share by 10 to 60% of itself, and typically moves a centre by 0.1 eV, or by 0.3 for an early metal's d and 0.7 for a metal's p."}, "notes": ["Our DFT code projects the states on free atoms' orbitals, made orthogonal by Löwdin's method, and our own script averages over energy, so counts and shares are approximate.", "A shell's centre is the mean energy of the middle 80% of its filled states, over all its element's atoms, and its marks are the means around their 10% and 90% points. Its count includes its share of the bonds, so a formally empty shell has one too.", "Energies are from the Fermi level, and states are counted down to −12 eV, or −17 for Sn 5s, Sn 5p and Se 4p. A shell may have gaps between its marks, so its centre is a mean and needn't be a level. Weight in a distant band can pull a mark far out, and the centre too.", "Densities of states are of both spins, and are converged to about 5%, except beside narrow peaks and in dips. Those at the Fermi level are averaged over about 0.1 eV, so beside a steep edge they take in its tail.", "The rest of the states lies in shells that aren't named, such as most elements' outer s, or in no orbital, as between the atoms. Most metals' empty p shells aren't projected on, so their neighbours' counts and shares take in part of that weight.", "The empty d shell of Ca is projected on for the shares, and not for the counts.", "The d shell of Ca is wide enough to take in part of the neighbours' states, so its weight at the Fermi level can be too high.", "These states are calculated without spin–orbit coupling, which would split Se 4p and Sn 5p."], "values": {"filled_shells": {"Ag 4d": {"electrons_per_atom": 9.8, "centre_eV": -3.42, "lower_mark_eV": -4.2, "upper_mark_eV": -1.8}, "Sn 5s": {"electrons_per_atom": 1.4, "centre_eV": -7.15, "lower_mark_eV": -11.8, "upper_mark_eV": -2.7}, "Sn 5p": {"electrons_per_atom": 2.0, "centre_eV": null, "lower_mark_eV": null, "upper_mark_eV": -1.6}, "Se 4p": {"electrons_per_atom": 4.8, "centre_eV": -2.49, "lower_mark_eV": -4.8, "upper_mark_eV": -0.5}}, "states_at_the_fermi_level_per_eV_per_atom": 0.41, "mean_states_per_eV_per_atom_in_ranges_from_the_fermi_level": {"−1.5 to 0 eV": 0.68, "−0.3 to 0 eV": 0.66, "0 to 0.3 eV": 0.2, "0 to 1.5 eV": 0.17}, "shares_at_the_fermi_level_percent": {"Se 4p": 67, "Ag 4d": 19, "Ca 3d": 4, "Sn 5s": 3, "Sn 5p": 1, "the rest": 5}, "states_at_the_fermi_level_per_eV_per_atom_of_its_element": {"Ag 4d": 0.31, "Ca 3d": 0.13, "Sn 5s": 0.11, "Sn 5p": 0.028, "Se 4p": 0.55}}, "structure": {"cell": {"a": 7.923, "b": 8.134, "c": 11.622}, "sites": [["Ag", "4a", 0, 0, 0], ["Ag", "4c", 0.25, 0.25, 0.25], ["Ca", "4b", 0, 0, 0.5], ["Sn", "4d", 0.25, 0.25, 0.75], ["Se", "8h", 0, 0.0028, 0.7505], ["Se", "8i", 0.2389, 0.25, 0.9876]], "relaxed_in": "r²SCAN", "starting_structure": "a calculated one from the Alexandria database"}, "ground_state": {"method": "r²SCAN", "program": "our DFT code", "energy_above_hull_meV_per_atom": 86, "magnetic_order": "none"}, "notes_on_the_results": {"notes": ["Part of Sn 5p lies far down, among the s bands, which pull its lower mark down to −12.9 eV, and can pull its centre too, which comes out at −5.16 eV, so neither is given as a value.", "Within 1.5 eV of the Fermi level the density of states, per eV and atom and averaged over about 0.1 eV, is highest (0.77) at −0.40 eV. Within 1.5 eV of the Fermi level it is lowest (0.072) at the upper end of that range."]}, "run_times": {"this_property": ["Our DFT code, r²SCAN single point with density of states, 2 runs (16 atoms, 6×6×6 k-mesh, 12×12×12 k-mesh for the density of states): 99 s to 2.1 min each on 16 vCPUs (Intel Xeon).", "Of these, the runs added for the analysis of the shells (methods run: r²SCAN) used 26 vCPU-minutes.", "Of these, the runs added for the analysis of the Fermi level (methods run: r²SCAN) used 34 vCPU-minutes.", "A calculation may also rest on runs that weren't added for it."]}}